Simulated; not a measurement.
{"formula": "C4H8ClN5", "space_group": "P-1", "property": "relaxed structure and formation energy", "method": {"name": "r²SCAN+rVV10", "program": "dft", "known_error": "On molecular and organic crystals with hydrogen in our tests, none with a Hubbard U, it put 14 formation energies 0.1 eV per atom below their measured enthalpies, and made volumes 5% too small, on average. Its competing phases and elements may have used any of our builds. Put on one zero, their energies agreed within 0.13 meV per atom in nine of ten, but about one magnetic run in fifty ended in another state."}, "notes": ["The hull is built from a list of measured and predicted phases of these elements, in the same method. Most of those were relaxed by a learned potential and then loosely by DFT, which in a few left the potential's cell as it was.", "The formation energy leaves out zero-point energy, which matters with so much hydrogen, and in our tests those of compounds rich in N–H bonds lay 0.06 to 0.19 eV per atom below their measured enthalpies.", "The cohesive energy is relative to free atoms, and not to free molecules.", "An organic compound can lie far above the hull and still keep, since its bonds change only over high barriers.", "The groups are judged by their atoms' distances, and leave out bonds to metals.", "A label such as C1 counts that element's sites, in the structure's order.", "The formation energy is relative to graphite, H₂ molecules, N₂ molecules and Cl₂ molecules.", "Our list of phases has no other structure of this formula, so none was compared.", "In a crystal of molecules, the gap in r²SCAN+rVV10 was typically 35 to 45% narrower than by G₀W₀ in our tests."], "caution": "Some of these results are doubtful; see the notes after them.", "values": {"formation_energy_eV_per_atom": -0.294, "energy_above_hull_meV_per_atom": 69, "cohesive_energy_eV_per_atom": 4.45, "band_gap_eV": 3.86, "gap_is_direct": false, "least_direct_gap_eV": 3.9, "density_g_per_cm3": 1.59, "volume_Å3_per_atom": 9.36, "magnetic_order": "none", "covalent_groups_of_non_metals_per_formula_unit": {"C4H8N5": 1}, "dimensions_of_bonding": 0, "is_polar": false, "nearest_neighbours_Å": {"H–N": 1.02, "C–H": 1.09, "C–N": 1.31, "H–Cl": 2.08}, "neighbours": {"C1 and C4": "3 N at 1.31 to 1.37 Å", "C2": "3 H (2 at 1.09 and 1 at 1.10 Å) and 1 C at 1.47 Å", "C3": "2 N at 1.31 and 1.35 Å and 1 C at 1.47 Å", "H1, H2 and H5": "1 C at 1.09 to 1.10 Å", "H3": "1 N at 1.03 Å, facing 1 N at 1.92 Å (N–H···N 176°)", "H4 and H6": "1 N at 1.02 to 1.04 Å, facing 1 Cl at 2.08 to 2.22 Å (N–H···Cl 146 to 169°)", "H7": "1 N at 1.02 Å, facing 1 N at 2.05 Å (N–H···N 174°)", "H8": "1 N at 1.02 Å, facing 1 Cl at 2.35 Å (N–H···Cl 170°)", "N1": "1 H at 1.04 Å and 2 C at 1.35 and 1.37 Å (C–N–C 120°)", "N2 and N4": "2 C at 1.31 to 1.37 Å (116 to 117° apart)", "N3 and N5": "2 H at 1.02 to 1.03 Å (117 to 121° apart) and 1 C at 1.31 to 1.32 Å", "Cl": "1 H at 2.08 Å"}, "lowest_mixture_of_other_formulas": [{"formula": "C3H6N6", "space_group": "P2_1/c", "share_of_atoms": 0.556, "formation_energy_eV_per_atom": -0.23}, {"formula": "NH4Cl", "space_group": "P-43m", "share_of_atoms": 0.333, "formation_energy_eV_per_atom": -0.706, "structure_is_from": "the Materials Project"}, {"formula": "C", "share_of_atoms": 0.111}], "energy_above_that_mixture_meV_per_atom": 69}, "measured": ["Measured at 291 K: a = 5.645 Å, b = 7.872 Å, c = 9.348 Å, α = 65.55°, β = 75.78° and γ = 71.03° (Qian and Huang, Acta Crystallographica E, 2010; COD 2225611). The relaxed volume is 5.0% smaller. In the measured cell, the relaxed fractional coordinates put every atom but H within 0.11 Å of its measured place, and every H within 0.28 Å. A measured place of H is often rough, above all where it was found with X-rays, which hardly see H and put it too near the atom that it is bonded to.", "Measured: volume 9.85 Å³/atom (291 K, diffraction)."], "structure": {"cell": {"a": 5.274, "b": 7.901, "c": 9.35, "alpha": 67.73, "beta": 77.37, "gamma": 69.88}, "sites": [["C", "2i", 0.0231, 0.3649, 0.3382], ["C", "2i", 0.0372, 0.9474, 0.8532], ["C", "2i", 0.0817, 0.8527, 0.7375], ["C", "2i", 0.2888, 0.789, 0.5157], ["H", "2i", 0.0641, 0.0896, 0.7978], ["H", "2i", 0.1631, 0.0442, 0.0828], ["H", "2i", 0.151, 0.5489, 0.3888], ["H", "2i", 0.1878, 0.2986, 0.1329], ["H", "2i", 0.1909, 0.8618, 0.9355], ["H", "2i", 0.2971, 0.514, 0.2122], ["H", "2i", 0.4365, 0.0785, 0.6179], ["H", "2i", 0.5016, 0.7642, 0.3085], ["N", "2i", 0.0621, 0.2697, 0.2364], ["N", "2i", 0.1516, 0.6659, 0.5346], ["N", "2i", 0.1649, 0.4842, 0.3095], ["N", "2i", 0.2583, 0.8858, 0.6156], ["N", "2i", 0.4659, 0.8257, 0.392], ["Cl", "2i", 0.4028, 0.3261, 0.9141]], "relaxed_in": "r²SCAN+rVV10", "before_relaxation": {"source": "a measured one from the Crystallography Open Database", "space_group": "P-1", "cell": {"a": 5.645, "b": 7.872, "c": 9.348, "alpha": 65.55, "beta": 75.78, "gamma": 71.03}, "sites": [["C", "2i", 0.0223, 0.3642, 0.3366], ["C", "2i", 0.0492, 0.9334, 0.8586], ["C", "2i", 0.0904, 0.844, 0.7415], ["C", "2i", 0.2852, 0.7882, 0.5159], ["H", "2i", 0.0601, 0.0647, 0.8051], ["H", "2i", 0.1152, 0.0696, 0.0817], ["H", "2i", 0.1466, 0.5365, 0.3733], ["H", "2i", 0.154, 0.297, 0.1445], ["H", "2i", 0.1756, 0.8635, 0.9291], ["H", "2i", 0.2731, 0.5003, 0.2252], ["H", "2i", 0.4548, 0.0969, 0.6205], ["H", "2i", 0.4811, 0.7738, 0.3233], ["N", "2i", 0.0556, 0.2746, 0.2331], ["N", "2i", 0.1493, 0.668, 0.5339], ["N", "2i", 0.1634, 0.4803, 0.3085], ["N", "2i", 0.2615, 0.88, 0.617], ["N", "2i", 0.4568, 0.826, 0.392], ["Cl", "2i", 0.4066, 0.3285, 0.9128]]}}, "notes_on_the_results": {"notes": ["DFT reaches this structure both by itself and after a learned potential has taken the relaxation's first steps. No distortion of lower symmetry was looked for, except any that an order of spins or orbitals brings, so the crystal may be unstable against one.", "Its volume ends 5% smaller and its cell's a ends 7% shorter than in the measured structure from which it began. The calculation leaves out thermal and zero-point expansion.", "The strongest bonds, judged by their lengths, form separate C₄H₈N₅ groups and single Cl atoms, and the shortest contact between those is H–N at 1.92 Å. That joins two of one kind of part, and not parts of different kinds. Between atoms other than H it is N–N at 2.94 Å.", "The relaxed crystal is itself among the listed phases, and the Materials Project or the COD lists a sample in its space group.", "No moments survive from a start with parallel spins.", "The band gap is indirect, from a point near k = (0.24, −0.26, 0.08) to the zone-boundary point k = (0.5, 0, 0). The least direct gap lies at the zone-boundary point k = (0.5, 0, 0). Here k is in the reciprocal axes of the conventional cell."]}, "run_times": {"relaxation_and_ground_state": ["The learned potential PET-MAD, first guess at the structure, which DFT may not use (36 atoms): 27 s on 4 vCPUs (AMD EPYC).", "r²SCAN+rVV10 single point, 2 runs (36 atoms, spin-polarised): 9 s (30 k-points) and 12 s (36 k-points) on 16 vCPUs (Intel Xeon).", "r²SCAN+rVV10 relaxation, 6 runs (36 atoms): from 6 s (24 k-points, 2 steps) to 54 s (30 k-points, 14 steps) on 16 vCPUs (Intel Xeon), summing to 2.6 min.", "r²SCAN+rVV10 single point with band energies, 2 runs (36 atoms, 36 k-points): 12 s (bands at 22 k-points) and 14 s (bands at 116 k-points) on 16 vCPUs (Intel Xeon).", "Together these used 57 vCPU-minutes."]}}